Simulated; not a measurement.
{"formula": "Y2TiInN", "space_group": "P4/mmm", "property": "optical response and colour of a metal", "method": {"name": "r²SCAN", "program": "dft", "known_error": "In our tests on 21 metals, its reflectance near 633 nm missed the measured one by 4 percentage points in the median, but by 19 to 28 in copper, TiN and AuAl₂, and in an earlier test by 38 in VN."}, "notes": ["The spectrum is that of independent particles, without local fields or spin–orbit coupling. The free electrons' damping isn't calculated, but taken as 0.1 eV. The transitions between bands are smeared by 0.1 eV, and their lifetimes, which would smooth peaks and dips, are left out.", "A reflectance is a flat surface's at normal incidence, and the colour is that of its mirror reflection in daylight. They and ε are means over polarisations. The film is free-standing and has that mean ε, and the sunlight is AM1.5G. The sphere is far smaller than the wavelength, and a value for a range is a mean over photon energy.", "These are the figures of the magnetic order that is given, and can change much with that order. The plasma energy and colour can be far off if the moments are false.", "The lowest plasmon is taken as the first energy at which ε₁ rises through zero with an ε₂ under 2, or under 5 if that zero is sharp. The strongest peak of energy loss can lie far higher. Over 8 eV ε₁ often grazes zero, so the plasmon can be many eV wide, and another zero could have counted. Its energy hasn't been tested against measurement.", "The remaining notes are on the crystal's structure and ground state.", "r²SCAN can give a metal moments that are too large, or that the real one lacks, and can choose the wrong order."], "structure": {"cell": {"a": 4.916, "c": 4.148}, "sites": [["Y", "2e", 0, 0.5, 0.5], ["Ti", "1a", 0, 0, 0], ["In", "1c", 0.5, 0.5, 0], ["N", "1b", 0, 0, 0.5]], "relaxed_in": "r²SCAN", "starting_structure": "a calculated one from the Alexandria database"}, "values": {"unscreened_plasma_energy_of_free_electrons_eV": 1.93, "least_unscreened_plasma_energy_over_polarisations_eV": 1.75, "polarisation_of_plasmon_and_onset": "along c", "lowest_plasmon_eV": 13.78, "interband_onset_eV": null, "reflectance_percent": {"450 nm": 46, "550 nm": 47, "633 nm": 50, "650 nm": 51}, "permittivity_at_633_nm": {"ε1": 3.6, "ε2": 19}, "interband_ε2": {"0.5 eV": 20, "0.75 eV": 20, "1 eV": 18, "1.25 eV": 20, "1.5 eV": 20, "2 eV": 18, "3 eV": 13, "5 eV": 5.8}, "colour_CIELAB": {"L*": 74, "a*": 3, "b*": 2, "C*": 3}, "sunlight_absorbed_by_an_opaque_piece_percent": 52, "daylight_through_a_10_nm_film_percent": 28, "width_of_hyperbolic_range_eV": 0.0, "absorption_of_a_small_sphere_in_water_um2_per_um3": {"400 to 700 nm": 15, "700 to 1350 nm": 4.4}, "mean_interband_ε2_from_800_to_2500_nm": 20}, "ground_state": {"method": "r²SCAN", "program": "dft", "energy_above_hull_meV_per_atom": 66, "magnetic_order": "ferromagnetic"}, "notes_on_the_results": {"notes": ["The free electrons' plasma energy is 1.93 eV (1.7 across c and 2.3 along c). The plasmon is given for light polarised along c, where the crystal conducts best. That polarisation's ε₁ first rises through zero at 0.37 eV, but with an ε₂ of 36 that is too damped to count as a plasmon. The lowest zero that is sharp, or has little loss, is the plasmon at 13.78 eV.", "Up to 8 eV, the mean ε₂ of the transitions between bands has local peaks of 23 at 1.7 eV and 6.8 at 6.4 eV. For light polarised along c, the ε₂ of the transitions between bands is already over 1 at 0.3 eV, the lowest energy that is looked at, so no onset is given. A clear window, in which it stays under 1 just above the plasmon, is looked for only where the plasmon lies under 5 eV.", "The absorption of a small sphere of it in water has no strong, clear peak between 0.5 and 5 eV, but rises to 81 μm² per μm³ by 5 eV. The sphere's plasmon needs ε₁ near −3.5 and a small ε₂.", "From 2.94 eV to 6.40 eV, ε₁ is negative for one polarisation and positive for another, and that is the widest of several such stretches. But to count as hyperbolic it has to be larger in size than ε₂ in both, and no such range is 0.05 eV wide. Within that stretch it comes nearest at 4.13 eV, where ε is −1.9 + 8.1i across c and 1.8 + 7.2i along c."]}, "run_times": {"this_property": ["r²SCAN single point with independent-particle optics (5 atoms, 800 k-points, 200-point k-mesh for the optics, 73 bands, k·p interpolation between the k-points, spin-polarised): 56 s on 4 vCPUs (Intel Xeon)."]}}